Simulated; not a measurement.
{"formula": "Ag2SeO3", "space_group": "P2_1/c", "property": "point defect", "of": {"defect": "Cd on Ag's site", "site": ["Ag", "4e", 0.2293, 0.0848, 0.1271]}, "method": {"name": "HSE06 supercell at one k-point, with the atoms held where r²SCAN left them after a search in PBEsol, and corrected for its size", "program": "VASP 6.6.1, with our DFT code for the band gap and the permittivities, and pydefect 0.10.1 for the correction", "known_error": "Twenty donors' levels were 0.13 eV from measured ones on average, but the eight deeper than 0.1 eV were 0.3 off and the worst 1.2."}, "notes": ["Charges from +1 to −1 were calculated, in a supercell of 96 atoms whose images lie 11.9 Å apart. There, at one mean-value k-point, away from Γ, VASP relaxed twelve defect structures with PBEsol, and then, with r²SCAN, the best at each charge that the defect held. A relaxation stops, often at its first step in the second functional, once it is predicted to gain under 4 meV more in the first or 8 meV in the second, and that gain is counted. One that runs out of steps may have up to 50 meV left. The size correction (after Kumagai and Oba) uses a static permittivity of 8.4 to 11.7 by axis. Of two sites it is on the one that is lowest at a charge of +1, by 0.14 eV in PBEsol. Its other charges were started only there, and on another site its levels may differ.", "Only the nearest neighbours are listed, so longer bonds may be left out.", "The remaining notes are on the crystal's structure and ground state.", "r²SCAN puts Cu's and Ag's filled d levels too high, so such a compound's gap is typically 0.8 to 1.5 eV too narrow, and can close."], "caution": "Some of these results are doubtful; see the notes after them.", "structure": {"cell": {"a": 4.821, "b": 10.358, "c": 6.986, "beta": 89.7}, "sites": [["Ag", "4e", 0.2293, 0.0848, 0.1271], ["Ag", "4e", 0.2217, 0.7492, 0.0965], ["Se", "4e", 0.2515, 0.0924, 0.6578], ["O", "4e", 0.1034, 0.6064, 0.8557], ["O", "4e", 0.2739, 0.5347, 0.313], ["O", "4e", 0.3124, 0.2186, 0.812]], "relaxed_in": "r²SCAN", "starting_structure": "a calculated one from the Materials Project"}, "values": {"host_band_gap_eV": 3.35, "stable_charges": [1, -1], "transition_levels": [{"charges": "+1/-1", "above_valence_band_eV": 2.94, "below_conduction_band_eV": 0.4}]}, "ground_state": {"method": "r²SCAN", "program": "our DFT code", "energy_above_hull_meV_per_atom": 0, "magnetic_order": "none"}, "notes_on_the_results": {"notes": ["VASP then ran HSE06 on three of the defect's structures and on the perfect cell, with the atoms held. Those are the states that were stable in r²SCAN or might become so, and the hybrid hasn't tested any other charge. The valence-band top is the perfect cell's highest level, moved by r²SCAN's step from its k-point to the true top, and the gap of 3.3 eV is HSE06's by our DFT code.", "As the Fermi level rises through the gap, the defect's charge goes from +1 to −1. (+1/−1) lies 2.94 eV above the valence-band top and 0.40 eV below the conduction-band bottom. It takes more than one electron at once (negative U), and there the charge 0 lies 0.27 eV higher by a hydrogen-like estimate.", "Counting from the valence-band top, the study from r²SCAN's energies, in the same gap, has (+1/−1) at 2.80 eV.", "At a charge of +1, it has 6 O at 2.27 to 2.41 Å, where Ag had 6 O at 2.45 to 2.63 Å. At a charge of −1, it has 3 O at 2.33 to 2.65 Å and 1 Ag at 2.76 Å, where Ag had 6 O at 2.45 to 2.63 Å (of which 3 O are now 2.96 to 3.02 Å away), and lies 0.3 Å off the site, and 3 O atoms have moved 0.6 to 0.8 Å off their sites.", "At a charge of −1 at least one starting structure didn't settle, or rearranged the whole cell, and is left out.", "HSE06 often makes so wide a gap too narrow, by a few tenths of an eV or, in the widest, by over 2 eV, so levels may lie further from one edge or both than is given, and one just inside the true gap may be missed."]}, "run_times": {"this_property": ["Our DFT code, r²SCAN single point (24 atoms, 36 k-points): 17 s on 4 vCPUs (AMD EPYC).", "Our DFT code, HSE06 single point with band energies (24 atoms, 45 k-points, bands at 3 k-points): 5.8 min on 16 vCPUs (AMD EPYC).", "Our DFT code, r²SCAN single point with band energies (24 atoms, 72 k-points, bands at 4 k-points): 13 s on 16 vCPUs (AMD EPYC).", "Our DFT code, r²SCAN DFPT Γ-point phonons, permittivity and Born charges with their ground state (24 atoms, 48 k-points, further k-points of its own for the field's response): 2.4 min on 16 vCPUs (AMD EPYC).", "pydefect, finite-size charge corrections, 14 runs: 2 to 3 s each on 4 vCPUs (AMD EPYC), summing to 41 s.", "Its runs, timed or not, include those on the perfect crystal, and the semilocal search for the defect's structures."]}}